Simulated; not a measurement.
{"formula": "Sc5Mg4Cu", "space_group": "P4/mmm", "property": "electric field gradients and quadrupole couplings", "method": {"name": "r²SCAN", "program": "dft", "known_error": "In our tests on 74 crystals, none a known magnet or with a U, 83 quadrupole couplings lay typically 10% from the measured ones, but small ones can be far off, and in four salts with nearly degenerate d orbitals Fe's Mössbauer splittings were mostly 1.6 to 3 times too large."}, "notes": ["The gradients are for atoms at rest. Vzz is the tensor's principal value of largest size. A coupling is the size of eQVzz/h, for the isotope's tabulated quadrupole moment Q (Stone, IAEA, INDC(NDS)-0833, 2021). A site's number counts its element's sites in the structure's order.", "The gradients are those of the magnetic state, whose order, uneven filling of the orbitals or slight distortion can give a site a gradient or an asymmetry that the structure's symmetry forbids. Where it makes a site's atoms differ, the largest is given. An NQR line leaves out the hyperfine field of that order, which would split it."], "caution": "Some of these results are doubtful; see the notes after them.", "structure": {"cell": {"a": 3.406, "c": 18.941}, "sites": [["Sc", "1a", 0, 0, 0], ["Sc", "2g", 0, 0, 0.2084], ["Sc", "2g", 0, 0, 0.4201], ["Mg", "2h", 0.5, 0.5, 0.1041], ["Mg", "2h", 0.5, 0.5, 0.3122], ["Cu", "1d", 0.5, 0.5, 0.5]], "relaxed_in": "r²SCAN", "starting_structure": "a calculated one from the Alexandria database"}, "values": {"sites": {"Sc1": {"Vzz_1e21_V_per_m2": 0.52, "asymmetry": 0.0, "isotope": "45Sc", "quadrupole_coupling_size_MHz": 2.76, "highest_NQR_line_MHz": 0.592}, "Sc2": {"Vzz_1e21_V_per_m2": 0.84, "asymmetry": 0.0, "isotope": "45Sc", "quadrupole_coupling_size_MHz": 4.46, "highest_NQR_line_MHz": 0.956}, "Sc3": {"Vzz_1e21_V_per_m2": 0.96, "asymmetry": 0.0, "isotope": "45Sc", "quadrupole_coupling_size_MHz": 5.1, "highest_NQR_line_MHz": 1.09}, "Mg1": {"Vzz_1e21_V_per_m2": -0.01}, "Mg2": {"Vzz_1e21_V_per_m2": -0.06, "asymmetry": 0.0, "isotope": "25Mg", "quadrupole_coupling_size_MHz": 0.292, "highest_NQR_line_MHz": 0.088}, "Cu": {"Vzz_1e21_V_per_m2": -0.5, "asymmetry": 0.0, "Vzz_axis": "along c", "isotope": "63Cu", "quadrupole_coupling_size_MHz": 2.65, "highest_NQR_line_MHz": 1.32}}}, "ground_state": {"method": "r²SCAN", "program": "dft", "energy_above_hull_meV_per_atom": 17, "magnetic_order": "ferromagnetic", "kind_of_order_is_decided_in_this_method": false}, "notes_on_the_results": {"notes": ["By Löwdin's projections, Cu's d orbitals hold 9.69 electrons, and dxy + dx²−y² − (dxz + dyz)/2 − dz² is 0.00, with z along the axis of Vzz. These counts move charge from anions to cations, so they compare only between sites with like neighbours, and to about 0.03 electron. A positive imbalance makes Vzz more positive, but uneven p orbitals, which aren't counted, often outweigh it.", "At Sc1, Sc2, Sc3, Mg1 and Mg2, a coarser mesh of k-points may change the gradient by up to a quarter, or by 0.04 × 10²¹ V/m² where it is small.", "At Mg1 the asymmetry comes out as 0.00, and 25Mg's coupling and highest NQR line as 0.041 and 0.012 MHz. Only Vzz is given as a value, and it shows only that the gradient is near zero, since in a metal so small a one may be mostly the k-mesh's noise.", "The remaining notes are on the crystal's structure and ground state.", "The magnetic order is undecided, since the lowest states are too close to rank with confidence. DFT often gives a metal weak moments that the real one lacks, so this one's may not be real."]}, "run_times": {"this_property": ["r²SCAN single point with electric field gradients, 2 runs (10 atoms, spin-polarised): 42 s (900 k-points) and 54 s (1,734 k-points) on 16 vCPUs (AMD EPYC).", "r²SCAN single point (10 atoms, 400 k-points, spin-polarised): 36 s on 16 vCPUs (AMD EPYC).", "Together these used 35 vCPU-minutes."]}}